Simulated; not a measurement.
{"fragment": "H2", "formula": "H2", "covered_by": "Al*, 12 in the cell, or 12.8 a nm²", "face": "NiAl(110)", "about": "Part of a network of reactions for the thermal atomic layer deposition of NiAl on itself. The slab was cut from the crystal at rev-vdW-DF2's lattice (a = 2.881 Å), and is 6.2 Å thick, with its lowest 50% of atoms held and Al and Ni outermost. In rev-vdW-DF2 it had the lowest surface energy of 8 endings of 5 low-index faces that aren't polar, each in its smallest cell, at chemical potentials midway between those of the film's equilibria with its two neighbouring solids. In rev-vdW-DF2's tests of this slab with Cl, CO and an adatom, a finer k-mesh than the energies' moved an energy of adsorption by up to 0.02 eV (1.2%), a wider cell (where the site was the same) by 0.01 eV (1.1%), and more held layers by 0.04 eV (2.9%), where the percentages are of those energies' mean size.", "method": "Plane-wave PAW DFT in our DFT code. rev-vdW-DF2 made the structures and vibrations, from starts that learned potentials proposed, and r²SCAN+rVV10, optB88-vdW and RPBE are single points on those structures. optB88-vdW is close kin to rev-vdW-DF2, so their agreement shows little. RPBE has no dispersion, so it binds large fragments too weakly, to the slab and to each other. A star marks what is adsorbed. Energies are electronic, with no zero-point energy unless they say so. PET-MAD ran with D3 dispersion. The slab is Al32Ni32, with its lowest 32 atoms held, in a cell of 0.94 nm² by 25 Å, with a dipole correction. Its k-mesh is 2×2 shifted for structures and 3×3 for energies, which are extrapolated from a Gaussian smearing of 0.2 eV. Each energy had a search for lower electronic states. rev-vdW-DF2's also tested for a magnet, and the other methods have spin only where it found one. In a bond or a structure the slab's atoms are marked (s) and the layer's (l), and z is from the slab's highest atom under the layer alone. Atoms count as bonded within 1.22 times the sum of their covalent radii plus 0.1 Å, and hollows of different stacking aren't told apart. Wavenumbers are with the slab held still, so by the reduced mass the stretch of a bond to one of its atoms is too low, by up to about half where that atom is much the lighter. The layer is held still too, so the stretch of a heavy atom's bond to one of its light atoms can be several times too low. The layer serves as the surface. Its atoms stay near their places in the lowest arrangement found in which all touch the slab, and none of the slab's moves by over about 1.8 Å. Each energy is taken against that layer alone. Whatever the equation names is added to the whole layer. Whether such a layer would form, or last at a process's temperature, isn't tested here.", "the_layer_alone_in_rev-vdW-DF2": {"copies_by_their_bonds": {"Al to 2 Al and 2 Ni": 8, "Al to 2 Al": 4}, "contacts_of_bonding_length_between_copies": {"Al–Al": 24}}, "known_errors": ["Against 9 binding energies of H, O and small molecules on Ru, Rh and Ir, derived from measurements, the mean absolute error was 0.33 eV (29% of the mean size) in rev-vdW-DF2, 0.49 (43%) in r²SCAN+rVV10, 0.33 (29%) in optB88-vdW and 0.29 (25%) in RPBE. In rev-vdW-DF2, all of them were too strong. RPBE's error is mostly that of NH₃ and two alkanes, which it binds too weakly or not at all. In rev-vdW-DF2, 7 differences between them of over 0.2 eV (0.61 on average) were 25% off, and 100% had the right sign. So rev-vdW-DF2 missed our pass mark (0.2 eV and 25%, with differences under 50% off and 85% right in sign). Trends between faces are barely tested. No measured case had a halogen, a precursor or a large ligand, or was on Mo or a compound.", "That check is of clean faces. Among spectators only two values were checked, water's binding among O on Ru and CO's barrier to burning among O on Rh (with 0.44 of a layer, against the measured 0.5), and the mean absolute error was 0.18 eV (20% of the mean size) in rev-vdW-DF2, 0.33 (37%) in r²SCAN+rVV10, 0.18 (21%) in optB88-vdW and 0.27 (30%) in RPBE. These are too few for a pass.", "A lower arrangement may exist. A fragment that is no step's reactant has seldom had such a start.", "Of 161 random states and tops on covered faces, a search twice as long from another seed found one lower by over 0.1 eV for 29 (18%), by 1.12 eV at most, and only a higher one for 25. It found one for 1 of the 2 that had none.", "In 14 random cases with no spin in the narrower cells, VASP's r²SCAN+rVV10 gave the saddles' heights over their two ends within 0.008 eV of this program's on average (1.0% of their mean size), and 0.04 eV at worst."], "search": "The learned potential PET-MAD relaxed 40 starts, and then 16 changes to the lowest. The starts brought the free molecule down onto the layer, so a lower form may lie behind a barrier. Another learned potential relaxed the lowest again, with more starts. DFT relaxed 5 of the proposed structures.", "reaction": "H2(g) → H2*", "its_energy_eV": {"covered": {"rev-vdW-DF2": -0.05, "r²SCAN+rVV10": -0.04, "optB88-vdW": -0.06, "RPBE": 0.01, "range": "0.07 eV, of values near zero (0.02 eV without RPBE)", "signs": "too near zero to tell"}, "clean": {"rev-vdW-DF2": -0.04, "r²SCAN+rVV10": -0.04, "optB88-vdW": -0.05, "RPBE": 0.01}}, "rise_from_the_clean_face_eV": {"rev-vdW-DF2": -0.01, "r²SCAN+rVV10": 0.0, "optB88-vdW": -0.01, "RPBE": 0.0, "range": "0.01 eV, of values near zero (0.01 eV without RPBE)", "signs": "too near zero to tell"}, "in_rev-vdW-DF2": {"bonded": "no bond to the slab", "bonded_on_the_clean_face": "no bond to the slab", "bonds_to_the_slab_Å": "none, and the nearest contact is 3.86 Å", "own_bonds_Å": {"H1–H2": 0.75}, "bader_charge_e": -0.02, "bader_charges_e": {"H1": -0.01, "H2": -0.01}, "work_function_eV": {"the_layer_alone": 4.4, "with_it": 4.39}, "wavenumbers_cm-1": "27 79 111 126 151 4270", "structure_Å": "H1 0.00 0.00 5.91; H2 0.00 -0.01 5.15"}, "run_times": ["a search for a fragment's layers with the learned potential PET-MAD (84 atoms): 852 s on 16 vCPUs (AMD EPYC).", "anneals by molecular dynamics, and relaxations with a learned potential, and not DFT (76 atoms): 113 s on one shared H100.", "relaxations with a learned potential, and not DFT, 2 runs (76 to 78 atoms): 1 to 3 s each on one shared H100.", "rev-vdW-DF2 relaxation of a slab in our DFT code, 9 runs (76 to 78 atoms): 21 to 213 s each on 16 vCPUs (AMD EPYC, Intel Xeon).", "rev-vdW-DF2 single point on a slab in our DFT code, with a search for lower electronic states, 4 runs (76 to 78 atoms): 26 to 169 s each on 16 vCPUs (AMD EPYC).", "a search for a fragment's poses with the learned potential PET-MAD (78 atoms): 192 s on 16 vCPUs (Intel Xeon).", "r²SCAN+rVV10 single point on a slab in our DFT code, with a search for lower electronic states, 2 runs (76 to 78 atoms): 98 to 185 s each on 16 vCPUs (AMD EPYC, Intel Xeon).", "optB88-vdW single point on a slab in our DFT code, with a search for lower electronic states, 2 runs (76 to 78 atoms): 43 to 103 s each on 16 vCPUs (Intel Xeon).", "RPBE single point on a slab in our DFT code, with a search for lower electronic states, 2 runs (76 to 78 atoms): 23 to 46 s each on 16 vCPUs (AMD EPYC, Intel Xeon).", "rev-vdW-DF2 force constants of an adsorbate by finite differences in our DFT code (78 atoms): 241 s on 16 vCPUs (AMD EPYC)."]}